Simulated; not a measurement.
{"formula": "MgMn2Si4O12", "space_group": "C2", "property": "surface energy and band edges", "of": {"face": "(1 1 0)", "terminations": ["O, with Mn at 0.25 Å, O at 0.46 Å and SiO at 1.01 Å beneath it as cut", "O, with MnO at 0.38 Å beneath it as cut"]}, "method": {"name": "r²SCAN+U (U = 1.7 eV on Mn) on a slab", "program": "dft"}, "notes": ["The cut breaks 12.0 Mn–O (1.92 to 2.23 Å) and 3.0 Mg–O (2.08 Å) bonds per nm², for the two new faces together.", "The slab's two sides differ, so its energy and stress are their means, and any pair of numbers is in the order of the terminations.", "With a U, the d or f electrons at a face may have several states, and no other was sought.", "The slab is bare and stoichiometric. A learned potential (PET-OMat) chose its cut.", "The remaining notes are on the crystal's structure and ground state.", "In our tests on oxides, the gap in r²SCAN with a U missed measured ones by 0.5 eV on average, and was about as often too wide as too narrow.", "r²SCAN+U can choose the wrong magnetic order, or give one to a crystal that really has none."], "caution": "Some of these results are doubtful; see the notes after them.", "structure": {"cell": {"a": 9.511, "b": 8.487, "c": 5.39, "beta": 108.12}, "sites": [["Mg", "2a", 0, -0.0006, 0], ["Mn", "2a", 0, 0.3727, 0], ["Mn", "2b", 0, 0.1908, 0.5], ["Si", "4c", 0.1986, 0.6876, 0.9718], ["Si", "4c", 0.2007, 0.8644, 0.4788], ["O", "4c", 0.1197, 0.1887, 0.9275], ["O", "4c", 0.1215, 0.0347, 0.4082], ["O", "4c", 0.1213, 0.3521, 0.4207], ["O", "4c", 0.1379, 0.7788, 0.6935], ["O", "4c", 0.1392, 0.7923, 0.1771], ["O", "4c", 0.1436, 0.5108, 0.9632]], "relaxed_in": "r²SCAN+U (U = 1.7 eV on Mn)", "starting_structure": "a calculated one from the Materials Project", "slab": {"atoms": 57, "thickness_A": 18.6, "surface_cell": {"a": 5.39, "b": 6.37, "gamma": 76.6}}}, "values": {"mean_surface_energy_J_per_m2": null, "ionisation_energy_eV": null, "electron_affinity_eV": null}, "ground_state": {"method": "r²SCAN+U", "program": "dft", "energy_above_hull_meV_per_atom": 59, "magnetic_order": "ferrimagnetic"}, "notes_on_the_results": {"notes": ["As cut, the slab has an electric field inside, from a polar cut or from charge that passes between its sides, and it wasn't relaxed. Another termination of this face needn't have one. Such a field tilts a slab's levels, and makes its energy depend on its thickness. So its figures are unreliable, and none is given as a value.", "The remaining notes are on the crystal's structure and ground state.", "Learned potentials relaxed some other structures of this formula and put them higher, and DFT didn't calculate them, so one may still be lower.", "In rougher runs, whose k-points may differ, another magnetic order lies only 2.3 meV per Mn above the one that is given, and has a gap in r²SCAN+U that is about 0.5 eV wider."], "on_the_method": {"known_error": "None applies, since it gives no value."}}, "run_times": {"this_property": ["The learned potential PET-OMat, first guess at the structure, which DFT may not use (19 atoms): 42 s on 4 vCPUs (AMD EPYC).", "The learned potential PET-OMat, screening and relaxations of candidate slabs, 7 runs: from 77 s (at most 96 atoms, 1 face) to 12 min (at most 96 atoms, 13 faces) on 16 vCPUs, summing to 29 min.", "r²SCAN+U single point, 28 runs (spin-polarised): from 8 s (19 atoms, 72 k-points) to 19 min (95 atoms, 66 k-points, cell with vacuum) on 16 vCPUs, summing to 2.4 h.", "r²SCAN+U single point (19 atoms, 4×4×4 k-mesh, spin-polarised): 34 s on 4 vCPUs (Intel Xeon).", "r²SCAN+U relaxation in a fixed cell, 13 runs (spin-polarised): from 21 s (19 atoms, 72 k-points, 6 steps) to 18 min (95 atoms, 28 k-points, cell with vacuum, 17 steps) on 16 vCPUs, summing to 47 min.", "r²SCAN+U single point with band energies, 2 runs (95 atoms, spin-polarised, cell with vacuum): 9.7 min (66 k-points, bands at 22 k-points) and 12 min (77 k-points, bands at 29 k-points) on 16 vCPUs (AMD EPYC).", "r²SCAN+U single point with band energies (19 atoms, 36 k-points, bands at 1 k-point, spin-polarised): 25 s on 4 vCPUs (Intel Xeon).", "HSE06 single point with band energies (19 atoms, 36 k-points, bands at 4 k-points, spin-polarised): 43 s on 16 vCPUs (AMD EPYC).", "Together these used 64 vCPU-hours.", "These runs were for 8 cuts of its faces together."]}}